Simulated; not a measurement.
{"formula": "Rb2KCoH6", "space_group": "Fm-3m", "property": "band gap", "method": {"name": "HSE06, without phonons or spin–orbit coupling, but for the values that name the coupling", "program": "dft", "known_error": "In our tests on eight compounds of Cr, Fe, Co or Ni without moments, HSE06's gap was always wider than the measured one, by 0.5 to 2.3 eV, about as much as it lay above plain r²SCAN's."}, "notes": ["If this gap lies between the filled and the empty d levels of Co, HSE06 may overstate it, since in pyrite it sets such levels over 1 eV farther apart than GW does (Zhang and Jiang, 2021, Front. Chem. 9, 747972)."], "structure": {"cell": {"a": 8.359}, "sites": [["Rb", "8c", 0.25, 0.25, 0.25], ["K", "4a", 0, 0, 0], ["Co", "4b", 0.5, 0.5, 0.5], ["H", "24e", 0.313, 0, 0]], "relaxed_in": "r²SCAN", "starting_structure": "a calculated one from the Alexandria database"}, "values": {"band_gap_eV": 4.4, "gap_type": "indirect, but nearly direct", "valence_top_at": "Γ", "conduction_bottom_at": "X", "least_direct_gap_eV": 4.41, "least_direct_gap_at": "X", "band_gap_with_spin_orbit_eV": 4.34}, "ground_state": {"method": "r²SCAN", "program": "dft", "energy_above_hull_meV_per_atom": 0, "band_gap_eV": 2.44, "magnetic_order": "none"}, "notes_on_the_results": {"notes": ["The gap with spin–orbit coupling is HSE06's, less the 0.06 eV that the coupling takes from the gap in r²SCAN on this structure."]}, "run_times": {"this_property": ["HSE06 single point (10 atoms, 4×4×4 k-mesh): 6 s on 16 vCPUs (Intel Xeon).", "r²SCAN+SOC single point with band energies (10 atoms, 4×4×4 k-mesh, with a search for the band edges over many further k-points): 4 s on 16 vCPUs (AMD EPYC).", "Together these used 2.7 vCPU-minutes.", "Of these, the runs added for a study of the band edges with spin–orbit coupling (methods run: r²SCAN+SOC) used 64 vCPU-seconds.", "A calculation may also rest on runs that weren't added for it."]}}